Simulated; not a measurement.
{"formula": "Na2HPO4", "space_group": "P2_1/c", "property": "Seebeck coefficient against doping and temperature", "of": {"carriers": "electrons"}, "method": {"name": "Boltzmann equation at a constant relaxation time, on r²SCAN's bands with spin–orbit coupling", "program": "The DFT code and BoltzTraP2 26.3.1", "known_error": "In our only tests with gaps over 1 eV in r²SCAN, on three oxides and TiCoSb, whose gaps reach 2.2 eV, it fell short of all 14 measured coefficients, typically by a third. Our checks add no k-points between the lines that a note describes, so a value can occasionally be off by several times what they show, above all where many bands cross near an edge, as in a supercell."}, "notes": ["Each mass is that of one parabolic band with as many electrons and the same conductivity or Seebeck coefficient.", "The values without an axis are for grains of all orientations side by side. In so low a symmetry the axes are the conductivity's principal ones, which are found anew at each doping and temperature.", "While one sign of carrier conducts, the coefficient depends on how the relaxation time changes with energy, and not on its length. The second set of values has scattering in proportion to the density of states, which in doped crystals missed measurements by more, nearly always falling short, and sometimes had the wrong sign.", "The highest power factor is sought among the dopings of 10¹⁷ to 10²¹ per cm³ that give the coefficient the carriers' own sign, and leave the Fermi level within 0.5 eV of the gap.", "Doping only moves the Fermi level in the static crystal's bands, which is crude at 10²¹ per cm³. Phonon drag and polarons are left out, and whether the crystal can be so doped or so heated isn't calculated.", "The remaining notes are on the crystal's structure and ground state.", "The gap in r²SCAN is typically 20 to 30% too narrow, by our tests."], "values": {"net_doping_per_cm3": [1e+18, 1e+19, 1e+20, 1e+21], "seebeck_coefficient_microvolt_per_K": {"300 K": [-406, -214, -69, null], "600 K": [-496, -300, -125, null], "900 K": [-549, -352, -168, null]}, "seebeck_coefficient_with_scattering_by_density_of_states_microvolt_per_K": {"300 K": [-361, -174, -46, null], "600 K": [-449, -255, -90, null], "900 K": [-501, -305, -127, null]}, "seebeck_coefficient_by_axis_microvolt_per_K": {"best conducting": {"300 K": [-406, -214, -69, null], "600 K": [-496, -300, -126, null], "900 K": [-549, -352, -168, null]}, "second": {"300 K": [-406, -215, -69, null], "600 K": [-496, -300, -125, null], "900 K": [-549, -352, -168, null]}, "third": {"300 K": [null, null, -69, null], "600 K": [-495, -300, -125, null], "900 K": [-548, -352, -167, null]}}, "conductivity_over_relaxation_time_1e18_per_ohm_m_s": {"300 K": [0.055, 0.55, 5.3, null], "600 K": [0.054, 0.54, 5.3, null], "900 K": [0.053, 0.53, 5.2, null]}, "conductivity_over_relaxation_time_by_axis_1e18_per_ohm_m_s": {"best conducting": {"300 K": [0.057, 0.57, 5.6, null], "600 K": [0.056, 0.56, 5.5, null], "900 K": [0.055, 0.55, 5.4, null]}, "second": {"300 K": [0.056, 0.55, 5.4, null], "600 K": [0.055, 0.54, 5.3, null], "900 K": [0.054, 0.53, 5.2, null]}, "third": {"300 K": [null, null, 5.1, null], "600 K": [0.051, 0.51, 5.0, null], "900 K": [0.05, 0.5, 4.9, null]}}, "fermi_level_above_the_conduction_band_bottom_eV": {"300 K": [-0.06, 0.01, 0.15, null], "600 K": [-0.17, -0.04, 0.13, null], "900 K": [-0.3, -0.12, 0.11, null]}, "conductivity_mass_in_electron_masses": {"300 K": [0.51, 0.51, 0.53, null], "600 K": [0.52, 0.52, 0.53, null], "900 K": [0.53, 0.53, 0.54, null]}, "seebeck_mass_in_electron_masses": {"300 K": [0.5, 0.51, 0.51, null], "600 K": [0.51, 0.51, 0.51, null], "900 K": [0.51, 0.51, 0.52, null]}, "highest_power_factor_over_relaxation_time_1e10_W_per_m_K2_s": {"300 K": 3.0, "600 K": 8.3, "900 K": 15}, "doping_at_that_power_factor_per_cm3": {"300 K": 3e+19, "600 K": 9e+19, "900 K": 2e+20}, "seebeck_coefficient_at_that_power_factor_microvolt_per_K": {"300 K": -131, "600 K": -133, "900 K": -133}, "gap_of_these_bands_eV": 5.64}, "structure": {"cell": {"a": 5.41, "b": 6.823, "c": 10.893, "beta": 116.13}, "sites": [["Na", "2a", 0, 0, 0], ["Na", "2c", 0, 0, 0.5], ["Na", "4e", 0.392, 0.2329, 0.3909], ["H", "4e", 0.044, 0.5053, 0.2643], ["P", "4e", 0.3377, 0.7485, 0.8091], ["O", "4e", 0.2114, 0.5772, 0.8547], ["O", "4e", 0.2174, 0.5537, 0.346], ["O", "4e", 0.2369, 0.7496, 0.655], ["O", "4e", 0.3534, 0.2432, 0.1055]], "relaxed_in": "r²SCAN", "starting_structure": "a calculated one from the Materials Project"}, "ground_state": {"method": "r²SCAN", "program": "dft", "energy_above_hull_meV_per_atom": 0, "magnetic_order": "none"}, "notes_on_the_results": {"notes": ["The bands have a gap of 5.64 eV, against a gap of 5.64 eV without spin–orbit coupling.", "Within 0.3 eV of their bottom, the conduction bands have minima at Γ (one valley).", "The sums count the calculated bands' states within 1.2 eV of the band edges, with BoltzTraP2's limit on the Fermi function's argument (fd._FD_XMAX) set to 60. For the second set, our script finds the mean squared velocity at each energy in bins of 0.005 meV, on up to eight randomly shifted k-meshes.", "BoltzTraP2 interpolated the bands from 380 k-points that symmetry leaves distinct, and misses further points near the edges by about 1 meV. The crystal's lattice planes lie up to 9.8 Å apart, so each k-point near a band edge was put on a line of 12 across the zone, at right angles to those planes. As a check, the sums were repeated with lines of half as many, and with a Fourier series that is smoother from one line to the next, each time with other random shifts. That changes the given tables of Seebeck coefficients and conductivities by 4% or less, with a coefficient's size taken as at least 86 μV/K and at most 500. Any that it changes by over 5%, or doesn't give, is null, as is an axis's coefficient wherever its conductivity is. So is any mass or power factor that rests on one, or itself changes by over 10%, or whose best doping isn't settled.", "A Seebeck coefficient is also null where the Fermi level would lie over 0.5 eV beyond the gap, which wasn't calculated."]}, "run_times": {"this_property": ["r²SCAN+SOC single point with band energies, 3 runs (32 atoms, 30 k-points): from 29 s (bands at 35 k-points) to 59 s (bands at 86 k-points) on 16 vCPUs (AMD EPYC), summing to 2.0 min.", "r²SCAN+SOC single point with band energies, 2 runs (32 atoms, 30 k-points): 2.7 min (bands at 132 k-points) and 3.7 min (bands at 133 k-points) on 16 vCPUs (Intel Xeon).", "BoltzTraP2, band interpolation and Boltzmann transport, 3 runs (32 atoms, 14 bands): from 16 s to 18 s (both of those: 380 irreducible k-points) on 4 vCPUs (AMD EPYC), summing to 51 s.", "BoltzTraP2, band interpolation and search for valleys (32 atoms, 14 bands, 121 irreducible k-points): 3 s on 4 vCPUs (AMD EPYC).", "Together these used 2.3 vCPU-hours."]}}